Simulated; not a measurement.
{"formula": "Sr10Al2ClF25", "space_group": "Fd-3m", "property": "relaxed structure and formation energy", "method": {"name": "r²SCAN", "program": "dft", "known_error": "On oxides and halides in our tests, it missed measured formation enthalpies by 0.07 eV per atom and volumes by 1% on average. Its competing phases and elements may have used any of our builds. Put on one zero, their energies agreed within 0.13 meV per atom in nine of ten, but about one magnetic run in fifty ended in another state."}, "notes": ["A learned potential took the relaxation's first steps, and DFT finished it. No distortion of lower symmetry was looked for, except any that an order of spins or orbitals brings, so the crystal may be unstable against one.", "The hull is built from a list of measured and predicted phases of these elements, in the same method. Most of those were relaxed by a learned potential and then loosely by DFT, which in a few left the potential's cell as it was.", "A label such as Sr1 counts that element's sites, in the structure's order.", "The formation energy is relative to fcc Sr (ferromagnetic in r²SCAN, unlike the real metal; the moments lower that metal by about 8 meV per Sr atom), fcc Al, Cl₂ molecules and F₂ molecules.", "Our list of phases has no other structure of this formula, so none was compared.", "The gap of a halide in r²SCAN is typically 25 to 35% too narrow, by our tests."], "structure": {"origin_choice": 2, "cell": {"a": 16.38}, "sites": [["Sr", "32e", 0.2104, 0.2104, 0.2104], ["Sr", "48f", 0.4303, 0.125, 0.125], ["Al", "16c", 0, 0, 0], ["Cl", "8b", 0.375, 0.375, 0.375], ["F", "8a", 0.125, 0.125, 0.125], ["F", "96g", 0.0219, 0.0219, 0.3573], ["F", "96g", 0.0723, 0.0723, 0.9625]], "relaxed_in": "r²SCAN", "before_relaxation": {"source": "a measured one from the Crystallography Open Database", "space_group": "Fd-3m", "origin_choice": 2, "cell": {"a": 16.421}, "sites": [["Sr", "32e", 0.2104, 0.2104, 0.2104], ["Sr", "48f", 0.4304, 0.125, 0.125], ["Al", "16c", 0, 0, 0], ["Cl", "8b", 0.375, 0.375, 0.375], ["F", "8a", 0.125, 0.125, 0.125], ["F", "96g", 0.0218, 0.0218, 0.3573], ["F", "96g", 0.072, 0.072, 0.9626]]}}, "values": {"formation_energy_eV_per_atom": -4.13, "energy_above_hull_meV_per_atom": 0, "cohesive_energy_eV_per_atom": 5.4, "band_gap_eV": 7.41, "gap_is_direct": true, "least_direct_gap_eV": 7.41, "density_g_per_cm3": 4.35, "volume_Å3_per_atom": 14.46, "magnetic_order": "none", "dimensions_of_bonding": 3, "is_polar": false, "nearest_neighbours_Å": {"Al–F": 1.78, "Sr–F": 2.42, "Sr–Cl": 3.19}, "neighbours": {"Sr1": "10 F (1 at 2.42, 3 at 2.44 and 6 at 2.65 Å)", "Sr2": "8 F (4 at 2.55, 2 at 2.64 and 2 at 2.67 Å) and 1 Cl at 3.19 Å", "Al": "6 F at 1.78 Å [AlF₆ octahedron]", "Cl": "6 Sr at 3.19 Å", "F1": "4 Sr at 2.42 Å", "F2": "4 Sr (1 at 2.44, 2 at 2.55 and 1 at 2.67 Å)", "F3": "1 Al at 1.78 Å and 3 Sr (1 at 2.64 and 2 at 2.65 Å)"}, "shortest_distances_of_other_pairs_Å": {"Sr–Al": 3.57, "Sr–Sr": 3.85}, "lowest_mixture_of_other_formulas": [{"formula": "Sr5Al2F16", "space_group": "Ccce", "share_of_atoms": 0.605, "formation_energy_eV_per_atom": -4.128, "structure_is_from": "the Materials Project"}, {"formula": "SrF2", "space_group": "Fm-3m", "share_of_atoms": 0.316, "formation_energy_eV_per_atom": -4.24, "structure_is_from": "the Materials Project"}, {"formula": "SrClF", "space_group": "P4/nmm", "share_of_atoms": 0.079, "formation_energy_eV_per_atom": -3.609, "structure_is_from": "the Materials Project"}], "energy_above_that_mixture_meV_per_atom": -7}, "measured": ["Measured at an unlisted temperature: a = 16.421 Å (Journal of Solid State Chemistry, 1989; COD 1000263). The relaxed volume is 0.8% smaller. In the measured cell, the relaxed fractional coordinates put every atom within 0.01 Å of its measured place.", "Measured: volume 14.57 Å³/atom (diffraction)."], "notes_on_the_results": {"notes": ["Through its 10 F, Sr1 shares faces with 6 Sr, and edges with 3 Sr and 3 Al. Through its 1 Cl and 8 F, Sr2 shares faces with 2 Sr, edges with 10 Sr, and corners with 1 Sr and 2 Al. Through its 6 F, Al shares edges with 6 Sr, and corners with 6 Sr.", "The relaxed crystal is itself among the listed phases, one from the Materials Project, and the Materials Project or the COD lists a sample in its space group.", "No moments survive from a start with parallel spins.", "The band gap is direct, at Γ. The valence bands are as high at X, to within 0.01 eV."]}, "run_times": {"relaxation_and_ground_state": ["The learned potential PET-MAD, first guess at the structure, which DFT may not use (76 atoms): 12 s on 4 vCPUs (Intel Xeon).", "r²SCAN single point, 2 runs (76 atoms): 22 s (2×2×2 k-mesh, spin-polarised) and 29 s (4×4×4 k-mesh) on 16 vCPUs (Intel Xeon).", "r²SCAN relaxation (76 atoms, 2×2×2 k-mesh, 5 steps): 28 s on 16 vCPUs (Intel Xeon).", "r²SCAN single point with band energies, 2 runs (76 atoms, 2×2×2 k-mesh): 14 s (bands at 8 k-points) and 24 s (bands at 5 k-points) on 16 vCPUs (Intel Xeon).", "Together these used 32 vCPU-minutes."]}}